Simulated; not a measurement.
{"formula": "Ba4CuNb3O12", "space_group": "Im-3m", "property": "Bader charges", "method": {"name": "r²SCAN, with Bader's analysis of the density", "program": "our DFT code", "known_error": "In our tests on over 100 crystals, our DFT code's and VASP's mean charges of an element differed by 0.01 e in the median, and by about 0.3 e at most, in perchlorates, where our DFT code's match a calculation with all the electrons."}, "notes": ["Sites are numbered by element in the order of the structure's list, and are given only where an element's atoms differ by 0.05 e or more.", "A Bader charge is not an oxidation state: in a salt it's usually smaller, and in an alloy it also counts how the atoms share the space.", "Our own script averages the atoms' charges, and gives any maximum of the density on a bond between two like atoms of a non-metal or metalloid to those atoms.", "The remaining notes are on the crystal's structure and ground state.", "r²SCAN binds monovalent Cu in oxides too weakly against divalent Cu and the metal, by about 0.1 eV for each Cu atom in our test against measurement. So it makes Cu₂O unstable against CuO and Cu, though the real one is stable.", "r²SCAN puts Cu's and Ag's filled d levels too high, so such a compound's gap is typically 0.8 to 1.5 eV too narrow, and can close."], "structure": {"cell": {"a": 8.24}, "sites": [["Ba", "8c", 0.25, 0.25, 0.25], ["Cu", "2a", 0, 0, 0], ["Nb", "6b", 0, 0.5, 0.5], ["O", "12d", 0.25, 0, 0.5], ["O", "12e", 0.2681, 0, 0]], "relaxed_in": "r²SCAN", "starting_structure": "a calculated one from the Alexandria database"}, "values": {"mean_charges_e": {"Ba": 1.6, "Cu": 0.9, "Nb": 2.77, "O": -1.3}, "charges_of_unlike_sites_e": {"O1": -1.33, "O2": -1.27}, "mean_basin_volumes_Å3": {"Ba": 21.8, "Cu": 10.6, "Nb": 9.0, "O": 12.9}}, "ground_state": {"method": "r²SCAN", "program": "our DFT code", "energy_above_hull_meV_per_atom": 67, "magnetic_order": "none"}, "run_times": {"this_property": ["Our DFT code, r²SCAN single point with Bader charges (20 atoms, 6×6×6 k-mesh): 26 s on 4 vCPUs (AMD EPYC)."]}}